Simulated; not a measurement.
{"formula": "RbF3", "space_group": "P2_12_12_1", "property": "band gap", "method": {"name": "HSE06, without phonons or spin–orbit coupling, but for the values that name the coupling", "program": "dft"}, "notes": ["HSE06's band edges were sought on its k-mesh, at points where the ground state's bands lie at or near their edges, and where its own levels pointed to a narrower gap. So a place that symmetry doesn't fix is usually taken from those bands, and is only rough.", "Coordinates of k are in the reciprocal axes of the conventional cell.", "The remaining notes are on the crystal's structure and ground state.", "DFT overbinds the F₃⁻ ion. In our test of the free ion, F⁻ and F₂ bind by 1.03 eV in CCSD(T), but by 1.76 in r²SCAN and 1.24 in HSE06. So a crystal that holds it can seem more stable than it is, by about that difference for each ion. In our tests on three salts of Br₃⁻ and I₃⁻, which are measured from the solid halogens, r²SCAN and HSE06 differed by under 0.1 eV, against 0.6 to 0.7 for those of F₃⁻."], "structure": {"cell": {"a": 4.354, "b": 6.979, "c": 9.505}, "sites": [["Rb", "4a", 0.0773, -0.0115, 0.1277], ["F", "4a", 0.0556, 0.5812, 0.0696], ["F", "4a", 0.0587, 0.2556, 0.804], ["F", "4a", 0.1919, 0.591, 0.6329]], "relaxed_in": "r²SCAN", "starting_structure": "a calculated one from the Materials Project"}, "values": {"band_gap_eV": 4.34, "gap_type": "direct", "valence_top_at": "near k = (0.31, 0, 0)", "conduction_bottom_at": "near k = (0.31, 0, 0)", "least_direct_gap_eV": 4.34, "band_gap_with_spin_orbit_eV": 4.33}, "ground_state": {"method": "r²SCAN", "program": "dft", "energy_above_hull_meV_per_atom": 0, "band_gap_eV": 2.85, "magnetic_order": "none"}, "notes_on_the_results": {"notes": ["The valence bands are as high at Γ, to within 0.01 eV.", "The conduction bands are as low at the zone-boundary point k = (0, 0.5, 0), to within 0.01 eV.", "The gap with spin–orbit coupling is HSE06's, less the 0.01 eV that the coupling takes from the gap in r²SCAN on this structure."], "on_the_method": {"known_error": "In our tests on ten ionic halides to which it gave 4 to 6 eV, HSE06 was 1.1 to 2.6 eV narrower than the measured band gap."}}, "run_times": {"this_property": ["HSE06 single point with band energies (16 atoms, 32 k-points, bands at 2 k-points): 74 s on 16 vCPUs (Intel Xeon).", "r²SCAN+SOC single point with band energies (16 atoms, 36 k-points, with a search for the band edges over many further k-points): 69 s on 16 vCPUs (Intel Xeon).", "Together these used 38 vCPU-minutes.", "Of these, the runs added for a study of the band edges with spin–orbit coupling (methods run: r²SCAN+SOC) used 18 vCPU-minutes.", "A calculation may also rest on runs that weren't added for it."]}}